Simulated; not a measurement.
{"formula": "K2NaInF6", "space_group": "Fm-3m", "property": "refractive index and optical absorption", "method": {"name": "r²SCAN by independent particles, moved to HSE06's gap, without excitons, local fields, phonons or spin–orbit coupling", "program": "dft", "known_error": "In our tests on 54 crystals with direct gaps over 1.2 eV, it missed the refractive index measured below the gap by 3% on average, while Abbe numbers were about a quarter too high, and absorption near the edge was often only half the measured."}, "notes": ["The onsets rest on HSE06's gap, which is too narrow in such halides, and leave out excitons, which lower a real edge and so take back part of that error. In our tests on five, that gap lay from 1.5 eV under the measured edge of absorption to 0.3 above it.", "The remaining notes are on the crystal's structure and ground state.", "A real form can lie above another if it is made at high pressure or temperature. DFT can also misrank two forms, as r²SCAN puts rutile above anatase, and hcp Co above bcc.", "The gap of a halide in r²SCAN is typically 25 to 35% too narrow, by our tests."], "values": {"refractive_index_at_long_wavelengths": 1.41, "electronic_permittivity": 1.99, "refractive_index_at_589_nm": 1.42, "abbe_number": 93, "onset_of_direct_absorption_at_1_per_μm_eV": 8.08, "onset_above_band_gap_eV": 0.35, "onset_of_direct_absorption_at_10_per_μm_eV": 8.38, "direct_absorption_at_589_nm_per_μm": 0, "efficiency_of_an_ideal_solar_cell_0.5_μm_thick_by_direct_absorption_percent": 0.0}, "structure": {"cell": {"a": 8.539}, "sites": [["K", "8c", 0.25, 0.25, 0.25], ["Na", "4a", 0, 0, 0], ["In", "4b", 0.5, 0.5, 0.5], ["F", "24e", 0.258, 0, 0]], "relaxed_in": "r²SCAN", "starting_structure": "a calculated one from the Materials Project"}, "ground_state": {"method": "r²SCAN", "program": "dft", "energy_above_hull_meV_per_atom": 10, "magnetic_order": "none"}, "notes_on_the_results": {"notes": ["Every transition is moved up by 1.31 eV, which makes the least direct gap 7.75 eV, as in HSE06. The band gap in HSE06 is 7.73 eV, and without phonons nothing is absorbed between the two.", "The transition across r²SCAN's least direct gap, at Γ, is forbidden or nearly so: its Kane energy 2|p|²/m is under 0.01 eV. The first transition at that point whose mean Kane energy is 1 eV or more lies 0.35 eV higher.", "Direct absorption that is under 1 per μm, but can still matter in a thick piece, begins at the least direct gap of 7.75 eV.", "Up to 15 eV, the mean ε₂, smoothed, has peaks of 1.3 at 9.7 eV, 1.5 at 11.3 eV, 1.7 at 13.1 eV and 1.4 at 14.7 eV.", "The remaining notes are on the crystal's structure and ground state.", "The crystal lies 10 meV per atom above another structure of this formula, one from OQMD in space group P2_1/c."]}, "run_times": {"this_property": ["HSE06 single point with band energies (10 atoms, 3×3×3 k-mesh, bands at 3 k-points): 10 s on 16 vCPUs (AMD EPYC).", "r²SCAN single point with independent-particle optics, 2 runs (10 atoms, 5×5×5 k-mesh): 6 s (1 k-point for the optics, 23 empty bands) and 31 s (36 empty bands) on 4 vCPUs (AMD EPYC).", "Together these used 5.1 vCPU-minutes."]}}